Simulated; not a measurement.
{"step": "N2H4* → NH2NH* + H*", "covered_by": "C2H5*, 6 in the cell, or 5.9 a nm²", "face": "Ru(0001)", "about": "Part of a network of reactions for the thermal atomic layer deposition of Ru on itself. The slab was cut from the crystal at rev-vdW-DF2's lattice (a = 2.711, c = 4.276 Å), and is 6.4 Å thick, with its lowest 50% of atoms held. In rev-vdW-DF2's tests of this slab with Cl, CO and an adatom, a finer k-mesh than the energies' moved an energy of adsorption by up to 0.01 eV (0.5%), a wider cell (where the site was the same) by 0.01 eV (0.6%), and more held layers by 0.07 eV (3.3%), where the percentages are of those energies' mean size.", "method": "Plane-wave PAW DFT in our DFT code. rev-vdW-DF2 made the structures and vibrations, from starts that learned potentials proposed, and r²SCAN+rVV10, optB88-vdW and RPBE are single points on those structures. optB88-vdW is close kin to rev-vdW-DF2, so their agreement shows little. RPBE has no dispersion, so it binds large fragments too weakly, to the slab and to each other. A star marks what is adsorbed. Energies are electronic, with no zero-point energy unless they say so. PET-MAD ran with D3 dispersion. The slab is Ru64, with its lowest 32 atoms held, in a cell of 1.02 nm² by 25 Å, with a dipole correction. Its k-mesh is 2×2 shifted for structures and 3×3 shifted for energies, which are extrapolated from a Gaussian smearing of 0.2 eV. Each energy had a search for lower electronic states. rev-vdW-DF2's also tested for a magnet, and the other methods have spin only where it found one. In a bond or a structure the slab's atoms are marked (s) and the layer's (l), and z is from the slab's highest atom under the layer alone. Atoms count as bonded within 1.22 times the sum of their covalent radii plus 0.1 Å, and hollows of different stacking aren't told apart. Wavenumbers are with the slab held still, so by the reduced mass the stretch of a bond to one of its atoms is too low, by up to about half where that atom is much the lighter. The layer is held still too, so the stretch of a heavy atom's bond to one of its light atoms can be several times too low. The layer's copies are spectators, and whatever the equation names is added to them. Every structure has that same count, which stay whole on the slab but are arranged anew, and its energy is taken against the layer alone, as its own search arranged it, which needn't be the lowest way. What is added can squeeze the spectators into the rest of a small cell, which can cost more than on a wide face at this coverage. Only a metal atom that is added, bare or in a complex, may bond to spectators, and not if one of its ligands is their like. Any other bond to one counts as another species, and so as another step. Whether such a layer would form, or last at a process's temperature, isn't tested here. Each reactant and product is at its lowest found, in a cell of its own with the whole layer.", "the_layer_alone_in_rev-vdW-DF2": {"copies_by_their_bonds": {"C to 3 Ru; H to 1 Ru": 2, "C to 1 Ru": 2, "C to 3 Ru; H to 1 Ru (×2)": 1, "C to 2 Ru; H to 1 Ru": 1}}, "search": "The learned potential PET-MAD began 18 scans and 40 guesses with the bonds half made, tried tops in 64 further arrangements of the spectators, and refined the lowest. DFT tried 3 of its lowest paths, and a lower one may exist. Moves between sites, of the spectators too, are taken to be faster than the step.", "known_errors": ["Against 15 barriers of small molecules on Ru, Rh, Ir and NiAl, derived from measurements (three are those of functionals that match molecular beams, one of them RPBE), the mean absolute error was 0.41 eV (46% of the mean size) in rev-vdW-DF2, 0.50 (55%) in r²SCAN+rVV10, 0.35 (39%) in optB88-vdW and 0.16 (18%) in RPBE. On average rev-vdW-DF2 put the 7 from the gas 0.56 eV (77%) too low, the 5 splittings on the surface 0.29 eV (31%) too low and the 3 recombinations 0.28 eV (22%) too high. In rev-vdW-DF2, 29 differences between them of over 0.2 eV (0.87 on average) were 58% off, and 86% had the right sign. So rev-vdW-DF2 missed our pass mark (0.2 eV and 25%, with differences under 50% off and 85% right in sign). RPBE met it. Trends between faces are barely tested. No measured case had a halogen, a precursor or a large ligand, or was on Mo or a silicide.", "That check is of clean faces. Among spectators only two values were checked, water's binding among O on Ru and CO's barrier to burning among O on Rh (with 0.44 of a layer, against the measured 0.5), and the mean absolute error was 0.18 eV (20% of the mean size) in rev-vdW-DF2, 0.33 (37%) in r²SCAN+rVV10, 0.18 (21%) in optB88-vdW and 0.27 (30%) in RPBE. These are too few for a pass.", "A lower arrangement may exist. A fragment that is no step's reactant has seldom had such a start.", "Of 161 random states and tops on covered faces, a search twice as long from another seed found one lower by over 0.1 eV for 29 (18%), by 1.12 eV at most, and only a higher one for 25. It found one for 1 of the 2 that had none.", "In 14 random cases with no spin in the narrower cells, VASP's r²SCAN+rVV10 gave the saddles' heights over their two ends within 0.008 eV of this program's on average (1.0% of their mean size), and 0.04 eV at worst."], "outcome": "The top is a saddle that was converged on DFT's forces, with a negative curvature along its mode. DFT relaxations from its two sides gave the structures before and after it. Those could stop at 0.05 eV/Å, so either may be a shelf and no true minimum.", "top_above_the_reactants_eV": {"covered": {"rev-vdW-DF2": 0.57, "r²SCAN+rVV10": 0.64, "optB88-vdW": 0.63, "RPBE": 0.66, "range": "0.09 eV, 14% of their mean size (0.07 eV without RPBE)"}, "clean": {"rev-vdW-DF2": 0.86, "r²SCAN+rVV10": 0.93, "optB88-vdW": 0.9, "RPBE": 0.92}}, "top_above_the_free_molecule_eV": {"covered": {"rev-vdW-DF2": 0.05, "r²SCAN+rVV10": -0.06, "optB88-vdW": 0.11, "RPBE": 1.3, "range": "1.36 eV, 358% of their mean size (0.17 eV without RPBE)", "signs": "differ"}, "clean": {"rev-vdW-DF2": -0.87, "r²SCAN+rVV10": -0.98, "optB88-vdW": -0.78, "RPBE": 0.13}}, "top_above_the_products_eV": {"covered": {"rev-vdW-DF2": 1.47, "r²SCAN+rVV10": 1.57, "optB88-vdW": 1.51, "RPBE": 1.47, "range": "0.10 eV, 7% of their mean size (0.10 eV without RPBE)"}, "clean": {"rev-vdW-DF2": 1.6, "r²SCAN+rVV10": 1.74, "optB88-vdW": 1.58, "RPBE": 1.53}}, "reaction_energy_eV": {"covered": {"rev-vdW-DF2": -0.9, "r²SCAN+rVV10": -0.93, "optB88-vdW": -0.88, "RPBE": -0.81, "range": "0.12 eV, 14% of their mean size (0.05 eV without RPBE)", "signs": "agree"}, "clean": {"rev-vdW-DF2": -0.74, "r²SCAN+rVV10": -0.81, "optB88-vdW": -0.68, "RPBE": -0.61}}, "rise_of_the_top_from_the_clean_face_eV": {"rev-vdW-DF2": 0.93, "r²SCAN+rVV10": 0.93, "optB88-vdW": 0.89, "RPBE": 1.16, "range": "0.27 eV, 28% of their mean size (0.04 eV without RPBE)", "signs": "agree"}, "rates": {"about": "By transition-state theory, at kT/h over the highest in free energy of the top and the two sides, with no tunnelling, diffusion or count of equivalent paths. Where two fragments meet, a constant is per site, and is to be multiplied by both coverages. The adsorbate's atoms vibrate harmonically on a rigid slab, with imaginary modes and those under 50 cm⁻¹ raised to that, which understates the entropy of what is loosely bound. They leave out the layer's own vibrations and the entropy of its arrangements.", "°C": [200, 300, 400], "forward": {"rev-vdW-DF2_zero_point_change_to_the_top_eV": -0.25, "rev-vdW-DF2_prefactor_over_the_top_at_300_°C_per_s": "9.2e+12", "log10_rate_constant_per_s": {"rev-vdW-DF2": [9.4, 10.1, 10.6], "r²SCAN+rVV10": [8.7, 9.5, 10.1], "optB88-vdW": [8.8, 9.6, 10.2], "RPBE": [8.5, 9.4, 10.0], "range": [0.9, 0.7, 0.6], "range_without_RPBE": [0.7, 0.6, 0.5]}}, "backward": {"rev-vdW-DF2_zero_point_change_to_the_top_eV": -0.1, "rev-vdW-DF2_prefactor_over_the_top_at_300_°C_per_s": "2.3e+13", "log10_rate_constant_per_s": {"rev-vdW-DF2": [-1.4, 1.3, 3.1], "r²SCAN+rVV10": [-2.4, 0.4, 2.4], "optB88-vdW": [-1.8, 0.9, 2.9], "RPBE": [-1.4, 1.3, 3.1], "range": [1.0, 0.9, 0.7], "range_without_RPBE": [1.0, 0.9, 0.7]}}, "from_the_gas": {"about": "Of an ideal gas that is trapped at every collision, and then either leaves or takes this step, on 15 sites a nm². It assumes a free way to where the path begins, which may be a ready hole in the layer, so the real chance may be orders of magnitude lower.", "collisions_per_site_and_s_at_10_Pa": [14000.0, 13000.0, 12000.0], "log10_chance_per_collision_if_the_way_in_is_free": {"rev-vdW-DF2": [-3.6, -3.7, -3.7], "r²SCAN+rVV10": [-2.4, -2.7, -2.9], "optB88-vdW": [-4.2, -4.2, -4.1], "RPBE": [-16.8, -14.6, -13.0], "range": [14.4, 11.9, 10.1], "range_without_RPBE": [1.8, 1.5, 1.2]}}}, "in_rev-vdW-DF2": {"apart": {"N2H4*": "N to 1 Ru (×2)", "H*": "H to 3 Ru", "NH2NH*": "N to 2 Ru; N to 1 Ru"}, "along_the_path": {"before": {"eV_against_the_top_on_the_structures_mesh": -0.6, "parting_N1–H2_Å": 1.03, "bonded": "N to 1 Ru (×2)"}, "top": {"eV_against_the_top_on_the_structures_mesh": 0.0, "parting_N1–H2_Å": 1.43, "bonded": "N to 1 Ru (×2); H to 1 Ru"}, "after": {"eV_against_the_top_on_the_structures_mesh": -0.86, "parting_N1–H2_Å": 3.27, "bonded": "N to 1 Ru (×2); H to 3 Ru"}}, "at_the_top": {"bonds_to_the_slab_Å": {"N1–Ru(s)": [2.15], "H2–Ru(s)": [1.9], "N4–Ru(s)": [2.18]}, "own_bonds_Å": {"N1–H3": 1.03, "N1–N4": 1.44, "N4–H5": 1.03, "N4–H6": 1.03}, "bader_charge_e": -0.16, "bader_charges_e": {"N1": -0.69, "H2": 0.13, "H3": 0.34, "N4": -0.68, "H5": 0.37, "H6": 0.37}, "work_function_eV": {"the_layer_alone": 3.65, "with_it": 3.4}, "wavenumbers_cm-1": "1219i 193 209 294 367 408 491 540 683 906 1024 1042 1179 1286 1548 3272 3286 3356", "to_the_nearest_spectators_Å": ["H6–H(l) 1.90", "H5–H(l) 1.92", "H6–H(l) 1.98"], "structure_Å": "N1 0.00 0.00 1.98; H2 1.17 0.47 1.30; H3 -0.14 -0.66 2.76; N4 -0.91 1.11 2.02; H5 -1.84 0.82 2.35; H6 -0.56 1.87 2.63; Ru(s) 0.17 -0.61 -0.07; Ru(s) 1.58 1.79 -0.01; Ru(s) -1.17 1.68 -0.07; H(l) -0.51 3.62 3.36; H(l) -3.49 0.24 3.15; H(l) 1.28 1.63 3.32"}}, "notes": ["In RPBE the reactant lies above the free molecule at this structure, so barriers and rates from that state mean little there."], "doubts": ["The barrier to getting through the layer from the gas has no estimate here, and may be what limits this step."], "run_times": ["a search for a fragment's layers with the learned potential PET-MAD (141 atoms): 2,943 s on 16 vCPUs (AMD EPYC).", "anneals by molecular dynamics, and relaxations with a learned potential, and not DFT (106 atoms): 96 s on one shared H100.", "relaxations with a learned potential, and not DFT (106 atoms): 2 s on one shared H100.", "rev-vdW-DF2 relaxation of a slab in our DFT code, 4 runs (106 atoms): 75 to 113 s each on 16 vCPUs (AMD EPYC).", "rev-vdW-DF2 single point on a slab in our DFT code, with a search for lower electronic states, 3 runs (106 to 112 atoms): 28 to 452 s each on 16 vCPUs (AMD EPYC).", "a search for a fragment's poses with the learned potential PET-MAD (70 atoms): 143 s on 16 vCPUs (AMD EPYC).", "a search for a step's saddles with the learned potential PET-MAD, 2 runs (70 to 112 atoms): 1,416 to 1,437 s each on 16 vCPUs (AMD EPYC, Intel Xeon).", "a search for a fragment's poses among spectators with the learned potential PET-MAD (112 atoms): 576 s on 16 vCPUs (AMD EPYC).", "rev-vdW-DF2 search for a saddle and its ends in our DFT code, with the learned potential PET-MAD choosing the steps (112 atoms): 1,022 s on 16 vCPUs (AMD EPYC).", "r²SCAN+rVV10 single point on a slab in our DFT code, with a search for lower electronic states, 2 runs (106 to 112 atoms): 181 to 183 s each on 16 vCPUs (AMD EPYC).", "optB88-vdW single point on a slab in our DFT code, with a search for lower electronic states, 2 runs (106 to 112 atoms): 52 to 56 s each on 16 vCPUs (AMD EPYC).", "RPBE single point on a slab in our DFT code, with a search for lower electronic states, 2 runs (106 to 112 atoms): 40 to 172 s each on 16 vCPUs (AMD EPYC, Intel Xeon).", "rev-vdW-DF2 force constants of an adsorbate by finite differences in our DFT code (112 atoms): 528 s on 16 vCPUs (AMD EPYC)."]}